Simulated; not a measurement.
{"formula": "CuAsF6", "space_group": "P-31c", "property": "refractive index and optical absorption", "method": {"name": "r²SCAN by independent particles, moved to HSE06's gap, without excitons, local fields, phonons or spin–orbit coupling", "program": "dft", "known_error": "In our tests on 54 crystals with direct gaps over 1.2 eV, it missed the refractive index measured below the gap by 3% on average, while Abbe numbers were about a quarter too high, and absorption near the edge was often only half the measured."}, "notes": ["The onsets share the error of HSE06's gap. In our tests on 80 compounds of Cu or Ag, HSE06 missed the measured gap by 0.35 eV on average, and was usually too narrow.", "The remaining notes are on the crystal's structure and ground state.", "r²SCAN puts Cu's and Ag's filled d levels too high, so such a compound's gap is typically 1 to 2 eV too narrow, and can close."], "caution": "Some of these results are doubtful; see the notes after them.", "structure": {"cell": {"a": 4.984, "c": 9.386}, "sites": [["Cu", "2c", "1/3", "2/3", 0.25], ["As", "2b", 0, 0, 0], ["F", "12i", 0.0217, 0.2992, 0.1092]], "relaxed_in": "r²SCAN", "starting_structure": "a calculated one from the Alexandria database"}, "values": {"refractive_index_at_long_wavelengths": 1.89, "electronic_permittivity": 3.56, "refractive_index_at_589_nm": 2.1, "refractive_index_at_589_nm_by_polarisation": {"across c": 1.98, "along c": 2.31}, "birefringence_at_long_wavelengths": 0.104, "birefringence_at_589_nm": 0.331, "abbe_number": null, "onset_of_direct_absorption_at_1_per_μm_eV": 1.63, "onset_above_band_gap_eV": 0.04, "onset_of_direct_absorption_at_10_per_μm_eV": 2.27, "direct_absorption_at_589_nm_per_μm": 8.8, "efficiency_of_an_ideal_solar_cell_0.5_μm_thick_by_direct_absorption_percent": 29.4}, "ground_state": {"method": "r²SCAN", "program": "dft", "energy_above_hull_meV_per_atom": 96, "magnetic_order": "none"}, "notes_on_the_results": {"notes": ["Every transition is moved up by 1.44 eV, which makes the least direct gap 1.59 eV, as in HSE06. That is also its band gap.", "The transition across r²SCAN's least direct gap, at Γ, is forbidden or nearly so: its Kane energy 2|p|²/m is under 0.01 eV. No transition at that point up to 3.0 eV higher has a mean Kane energy of 1 eV.", "Up to 9 eV, the mean ε₂, smoothed by 0.1 eV, has peaks of 6.0 at 3.1 eV and 0.50 at 6.6 eV.", "Light of 589 nm lies above the direct gap, so the index there is the real part of a complex one, which we haven't tested and which can change fast with the wavelength. The mean index doesn't rise from 656 nm to 486, where it is 2.17 and 2.13, so it has no Abbe number.", "Sunlight (AM1.5G) offers 25.7 mA/cm² above the band gap of 1.59 eV, of which a film 500 nm thick on a mirror, with no reflection at its front, absorbs 24.7. With only the radiative loss of a perfect absorber with that gap, a film's efficiency would be 29.4%. That is as uncertain as the absorption near the edge.", "The shift exceeds the gap that it corrects, so the strength of the absorption near the edge is uncertain."]}, "run_times": {"this_property": ["HSE06 single point with band energies (16 atoms, 75 k-points, bands at 3 k-points): 26 s on 16 vCPUs (AMD EPYC).", "r²SCAN single point with independent-particle optics (16 atoms, 196 k-points, 122 bands, k·p interpolation between the k-points): 50 s on 4 vCPUs (Intel Xeon).", "r²SCAN single point with independent-particle optics (16 atoms, 196 k-points, 1 k-point for the optics, 19 empty bands): 21 s on 4 vCPUs (Intel Xeon).", "Together these used 12 vCPU-minutes."]}}